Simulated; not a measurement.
{"formula": "NbNi6Ga", "space_group": "P4/mmm", "property": "Bader charges", "method": {"name": "r²SCAN, with Bader's analysis of the density", "program": "our DFT code", "known_error": "In our tests on over 100 crystals, our DFT code's and VASP's mean charges of an element differed by 0.01 e in the median, and by about 0.3 e at most, in perchlorates, where our DFT code's match a calculation with all the electrons."}, "notes": ["Sites are numbered by element in the order of the structure's list, and are given only where an element's atoms differ by 0.05 e or more.", "A Bader charge is not an oxidation state: in a salt it's usually smaller, and in an alloy it also counts how the atoms share the space.", "Our own script averages the atoms' charges, and gives any maximum of the density on a bond between two like atoms of a non-metal or metalloid to those atoms.", "Electrons between the atoms, as in an electride, count as an atom's unless the density has a maximum there."], "values": {"mean_charges_e": {"Nb": 1.29, "Ni": -0.29, "Ga": 0.43}, "charges_of_unlike_sites_e": {"Ni1": -0.4, "Ni2": -0.16, "Ni3": -0.29}, "mean_basin_volumes_Å3": {"Nb": 11.9, "Ni": 11.5, "Ga": 11.3}}, "structure": {"cell": {"a": 3.602, "c": 7.105}, "sites": [["Nb", "1a", 0, 0, 0], ["Ni", "1c", 0.5, 0.5, 0], ["Ni", "1d", 0.5, 0.5, 0.5], ["Ni", "4i", 0, 0.5, 0.2538], ["Ga", "1b", 0, 0, 0.5]], "relaxed_in": "r²SCAN", "starting_structure": "a calculated one from the Alexandria database"}, "ground_state": {"method": "r²SCAN", "program": "our DFT code", "energy_above_hull_meV_per_atom": 0, "magnetic_order": "none"}, "run_times": {"this_property": ["Our DFT code, r²SCAN single point with Bader charges (8 atoms, 968 k-points): 17 s on 4 vCPUs (AMD EPYC)."]}}